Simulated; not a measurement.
{"formula": "Cs2PtO2", "space_group": "I4/mmm", "property": "altermagnetism and spin splitting", "method": {"name": "r²SCAN+rVV10", "program": "dft", "known_error": "Its classing of a given order agreed with a second analysis for all 137 antiferromagnets in our tests, so it is as sure as the calculated order and structure."}, "notes": ["In the calculated order, spins are opposed in half of the Pt–Pt pairs at 4.41 Å and in all at 6.24 Å. The real crystal's pattern can be another.", "The values leave out spin–orbit coupling.", "The remaining notes are on the crystal's structure and ground state.", "Without a U, the gap in r²SCAN+rVV10 of a compound with moments on an open d shell can be several times too narrow.", "With spin–orbit coupling a gap in r²SCAN+rVV10 is usually too narrow, so it needn't be nearer the real one than the gap without.", "The magnetic orders were compared without spin–orbit coupling, which is strong on Pt, and can change which is lowest.", "r²SCAN+rVV10 can choose the wrong magnetic order, or give one to a crystal that really has none."], "structure": {"cell": {"a": 4.414, "c": 13.782}, "sites": [["Cs", "4e", 0, 0, 0.3524], ["Pt", "2a", 0, 0, 0], ["O", "4e", 0, 0, 0.1336]], "relaxed_in": "r²SCAN+rVV10", "starting_structure": "a calculated one, made by putting other elements into a structure from the Materials Project or the Crystallography Open Database and relaxing it with the learned potential PET-OMat"}, "values": {"is_altermagnet": false, "largest_spin_moment_within_a_sphere_μB": 0.69}, "ground_state": {"method": "r²SCAN+rVV10", "program": "dft", "energy_above_hull_meV_per_atom": 0, "magnetic_order": "antiferromagnetic"}, "notes_on_the_results": {"notes": ["It isn't an altermagnet, since a translation takes one spin's atoms to the other's, which makes the two spins' bands the same at every k-point. None of the orders that were searched is one."]}}